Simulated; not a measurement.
{"formula": "KRu2(P2O7)2", "space_group": "P-1", "property": "band gap", "method": {"name": "HSE06, without phonons or spin–orbit coupling", "program": "dft", "known_error": "In our one test on a magnet of a 4d or 5d metal HSE06's gap was about 2 eV wider than the measured one, and in 44 magnetic insulators of 3d metals it missed by 0.7 eV on average."}, "notes": ["Coordinates of k are in the reciprocal axes of the conventional cell.", "The remaining notes are on the crystal's structure and ground state.", "Without a U, r²SCAN can turn an insulating oxide or halide with moments into a metal.", "r²SCAN can give a metal moments that are too large, or that the real one lacks, and can choose the wrong order."], "caution": "Some of these results are doubtful; see the notes after them.", "values": {"band_gap_eV": 0.5, "gap_type": "direct", "valence_top_at": "Γ", "conduction_bottom_at": "Γ", "least_direct_gap_eV": 0.5}, "structure": {"cell": {"a": 4.81, "b": 7.197, "c": 7.885, "alpha": 91, "beta": 92.72, "gamma": 106.16}, "sites": [["K", "1a", 0, 0, 0], ["Ru", "1b", 0, 0, 0.5], ["Ru", "1e", 0.5, 0.5, 0], ["P", "2i", 0.0296, 0.6218, 0.754], ["P", "2i", 0.3773, 0.7583, 0.3071], ["O", "2i", 0.1024, 0.8065, 0.6594], ["O", "2i", 0.1171, 0.3565, 0.0816], ["O", "2i", 0.1821, 0.8933, 0.3071], ["O", "2i", 0.191, 0.5466, 0.359], ["O", "2i", 0.3052, 0.5607, 0.7909], ["O", "2i", 0.376, 0.1928, 0.5586], ["O", "2i", 0.4703, 0.7449, 0.1245]], "relaxed_in": "r²SCAN", "starting_structure": "a guess, made by putting other elements into another crystal's structure, and relaxing or resizing it with learned potentials"}, "ground_state": {"method": "r²SCAN", "program": "dft", "energy_above_hull_meV_per_atom": 0, "band_gap_eV": 0.0, "magnetic_order": "ferromagnetic", "kind_of_order_is_decided_in_this_method": false}, "notes_on_the_results": {"notes": ["Both edges belong to the minority spin.", "The conduction bands are as low at the zone-boundary point k = (0, 0, 0.5), to within 0.01 eV.", "HSE06 can hold up moments and open a false gap in a compound of a 4d or 5d metal that is really a metal, as many ruthenates and molybdates are.", "The remaining notes are on the crystal's structure and ground state.", "The magnetic order is undecided, since the lowest states are too close to rank with confidence.", "The ground state leaves out spin–orbit coupling, which is strong on Ru, and can change or remove the moments, and with them the order and any gap."]}, "run_times": {"this_property": ["HSE06 single point with band energies, 3 runs (21 atoms, 72 k-points, spin-polarised): from 59 s to 2.2 min (both of those: bands at 15 k-points) on 32 vCPUs, summing to 5.2 min.", "PBEsol+U single point, 2 runs (21 atoms, 12 k-points, spin-polarised): 8 to 18 s each on 4 vCPUs (Intel Xeon).", "PBEsol+U search for the lowest filling of the orbitals (21 atoms, 12 k-points, spin-polarised, light settings): 61 s on 4 vCPUs (Intel Xeon).", "Together these used 2.8 vCPU-hours."]}}